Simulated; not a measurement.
{"formula": "CsLi2SbI6", "space_group": "R-3", "property": "spin–orbit splittings at the band edges", "method": {"name": "r²SCAN with spin–orbit coupling", "program": "dft", "known_error": "In our tests on 11 semiconductors with no atom heavier than tellurium, r²SCAN's split-off energies were typically 5% under the measured ones (in Carrier and Wei, arXiv:cond-mat/0403409), while its gaps are usually too narrow, and its spin splittings have had only one test against measurement (Sakano et al., arXiv:1205.3005)."}, "notes": ["The bands, and so the gap, were made self-consistent with spin–orbit coupling, with no atom moved.", "The crystal has an inversion, which with time reversal keeps every level twofold, so no band's spins are split.", "Coordinates of k are in the reciprocal axes of the conventional cell.", "The remaining notes are on the crystal's structure and ground state.", "The gap of a halide in r²SCAN+rVV10 is typically 25 to 35% too narrow, by our tests.", "With spin–orbit coupling a gap in r²SCAN+rVV10 is usually too narrow, so it needn't be nearer the real one than the gap without."], "values": {"r²SCAN_gap_without_the_coupling_eV": 2.89, "r²SCAN_gap_with_the_coupling_eV": 2.55, "valence_top_at": "near k = (0.25, −0.08, 0.58)", "conduction_bottom_at": "zone-boundary point k = (0, 0, 1.5)", "valence_spin_splitting_meV": 0, "valence_spin_splitting_coefficient_α_eV_Å": 0, "conduction_split_off_energy_eV": 0.38, "conduction_spin_splitting_meV": 0, "conduction_spin_splitting_coefficient_α_eV_Å": 0}, "structure": {"cell": {"a": 7.437, "c": 27.401}, "sites": [["Cs", "3a", 0, 0, 0], ["Li", "6c", 0, 0, 0.1665], ["Sb", "3b", 0, 0, 0.5], ["I", "18f", 0.0015, 0.3274, 0.2289]], "relaxed_in": "r²SCAN+rVV10", "starting_structure": "a calculated one from the Alexandria database"}, "ground_state": {"method": "r²SCAN+rVV10", "program": "dft", "energy_above_hull_meV_per_atom": 45, "magnetic_order": "none"}, "notes_on_the_results": {"notes": ["Without the coupling, the conduction edge at the zone-boundary point k = (0.5, 0, 0.5) has three levels within 274 meV. With it, the second pair of levels there lies 354 meV higher than the first, and the third 506 meV higher. That fits one threefold level which the crystal field has split, with a split-off energy of 383 meV, though the levels' orbitals weren't examined.", "Without the coupling, the valence edge isn't a threefold level that lies clear of the other bands, so it gets no split-off energy."]}, "run_times": {"this_property": ["r²SCAN single point, 2 runs (10 atoms): 10 s (25 k-points) and 21 s (100 k-points) on 4 vCPUs (Intel Xeon).", "r²SCAN single point with band energies, 2 runs (10 atoms, 25 k-points): 11 s (bands at 69 k-points) and 12 s (bands at 51 k-points) on 16 vCPUs (Intel Xeon).", "r²SCAN single point with band energies (10 atoms, 25 k-points, bands at 45 k-points): 34 s on 4 vCPUs (Intel Xeon).", "r²SCAN+SOC single point with band energies (10 atoms, 25 k-points, with a search for the band edges over many further k-points): 19 s on 16 vCPUs (Intel Xeon).", "Together these used 16 vCPU-minutes."]}}